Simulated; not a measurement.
{"title": "Selective deposition: binding and first reactions of MoF₆ [molybdenum hexafluoride] on Ru(0001), with a quarter layer of O in hcp hollows (2×2)", "notation": "A star marks what is bound to the surface.", "series": [{"series": "Selective deposition: MoF₆ [molybdenum hexafluoride] on each surface", "what_changes": "the surface"}, {"series": "Selective deposition: each precursor on Ru(0001), with a quarter layer of O in hcp hollows (2×2)", "what_changes": "the precursor"}], "method": {"slab": "The slab was cut from the bulk crystal, with 4 atomic layers. The lowest 2 are held at the bulk's places. For this record DFT relaxed all but the 32 held atoms of the slab's 68 (Ru₆₄O₄), in a periodic cell of 10.79 by 10.79 Å at 120° (1.01 nm²) that is 25 Å high.", "dft": "Plane-wave PAW DFT, with a cutoff of 570 eV (around which the plane waves fade out), a 3×3 mesh of k-points shifted from Γ by 0.5 and 0.5 of a step, Gaussian smearing of 0.2 eV and a dipole correction. Each gas is one molecule in a box, at the same cutoff. Structures were converged on r²SCAN+rVV10's own forces, to 0.03 eV/Å unless a doubt says otherwise, by our optimiser, in which a learned potential only chooses the next point. Each energy is then a single point with a search for lower electronic states, magnetic ones included. The values in optB88-vdW, rev-vdW-DF2 and RPBE are such single points on r²SCAN+rVV10's structures, and not those methods' own minima or saddles. RPBE has no dispersion term, so can put a state that dispersion binds, as it does a large adsorbed molecule, far too high.", "search_for_poses": "Poses of the whole molecule were proposed by the learned potential PET-MAD-S 1.6.0 and another learned potential, from 240 starts and by brief heating. DFT relaxed 6 of the lowest. The bound state is the lowest that stayed whole, of those and of the reactions' own starts, and a lower one may exist.", "search_for_reactions": "The sorts of reaction were chosen by rule, from the molecule's groups and the face's sites. Each was searched with the potential PET-MAD (PET-MAD-S 1.6, learned from r²SCAN without spin), with D3(BJ) added, from many docked starts at a few sites of each kind and from the lowest poses, by climbing from half-made bonds and by driving them. DFT followed the likeliest paths of the likeliest sorts, going by their tops and by how firmly their products are held. A product is its own path's, and a lower one may lie at another site. A saddle has a negative curvature in DFT, and was followed down on both sides. No barrier was searched for between the gas, the bound state and a path's own start. A lower path, or another reaction altogether, may exist.", "warnings": "The optimiser's points go through the program's interface for dynamics, which can warn of a trajectory's energy whenever the search jumps to an unrelated structure. A real change of electronic state at a given structure shows against its single point, and is then listed as a doubt.", "states": "All of these are r²SCAN+rVV10's, unless a key names another method. An atom's number is its place in the cell, and a bonded neighbour is any atom within about 1.3 times the sum of the covalent radii, which at a saddle can be a mere contact. Energies count from the surface before the step, with any arriving gas far away. An imaginary wavenumber is from DFT's curvature along a direction that the optimiser's model gave, so its size is a lower limit. Atoms' moments are Hirshfeld's. Where a molecule has no bound empty level, its LUMO is a state of its box. A d band's centre is taken from 10 eV below the Fermi level to 5 eV above. The dipole is the whole cell's, and is positive where its positive end is on top. Lists of vibrations hold the other atoms still, and so can give a smaller imaginary one. Positions are those of the molecule and the atoms that hold it, with the vacuum along +z."}, "known_errors": ["This method's transition states missed our check against measurements: r²SCAN+rVV10 put 18 of 19, mostly of small molecules on silicon and metals, lower against the gas than experiments do, and was off by 0.38 eV on average (76% of their mean size, or 3.7 decades in a rate at 250 °C), and rev-vdW-DF2 by 0.30 eV (59%). A second check judged r²SCAN+rVV10's mean errors by pass marks that we fixed beforehand. Its measurements are mostly of small molecules, and its desorptions mostly of weakly bound ones, near 200 K. The 55 free-energy barriers to desorption from metals were 22% off, mostly too high, which passes, but is no better than guessing one value for all (rev-vdW-DF2 was 30% off, mostly too low, and misses). Without Au and Ag r²SCAN+rVV10's error is 32%, which would miss. The 31 on bare oxides and graphite were 18% off, which passes (rev-vdW-DF2 was 29% off, and misses). The 20 prefactors of desorption were 1.5 decades off, mostly too high, which only just passes, but is no better than guessing one value for all. The 16 free-energy barriers to a first reaction on metals were 26% off, mostly too low, which misses (rev-vdW-DF2 was 26% off, mostly too low, and misses). The 14 free-energy barriers to a layer's decomposition on metals were 51% off, mostly too high, which misses, and is no better than guessing one value for all (rev-vdW-DF2 was 50% off, and misses). The worst was four times too high, in a perfect layer that left its fragments no free site, and 3 more layers gave no value. The 10 chances that a precursor reacts at a collision were 4.2 decades off, too high in 8, which misses, and is no better than guessing one value for all (rev-vdW-DF2 was 4.0 decades off, too high in 8, and misses). About half of those references are our estimates from the dose that saturates a face, whereas the calculation is for its best site. The 12 chances that H₂ or CH₄ reacts at a collision with a metal were 1.6 decades off, too high in 12, which passes (rev-vdW-DF2 was 1.0 decades off, too high in 10, and passes). The 43 full layers' densities were 27% off, which misses. On metals the outcome was right for 42 of 43 molecules that react on heating, and 18 of 27 that leave whole, which misses. Another 5 of its slowest cases hadn't ended. No rate was checked for a precursor of Mo, Ru or Hf, on a native oxide, or for any precursor on a layer.", "In r²SCAN+rVV10, 39 bound states moved by 0.02 eV on average (1% of the binding), and by 0.2 eV at most. The tops of 34 fastest reactions moved by 0.11 eV (11% of the barrier): four were lower by 0.1 to 0.5 eV, and three were higher, the worst by 0.8 and 1.2 eV. Once a slower reaction's top fell by 0.5 eV, which made it the fastest. Both searches share their potentials and their rules for sites, so they can miss the same path.", "Outside the rates, energies are electronic ones, extrapolated to no smearing, with no zero-point, thermal or entropy terms and no spin–orbit coupling. They hold for this slab and coverage, and the slab's size wasn't varied for this case.", "The face is one ideal slab, without steps, defects or impurities other than any that its description names, and it carries one such molecule in each cell.", "These are calculated steps on ideal slabs, and no forecast of whether or where a film grows, even where the methods agree. A rule that we built on such steps called 22 of 50 published cases of selective deposition rightly (44%), where always saying “no selectivity” gets 25."], "binding": {"value": {"quantity": "adsorption energy, which is negative where it binds. With its sign turned it's the barrier to desorption, if none lies in the way of adsorption", "eV": {"r²SCAN+rVV10": -1.43, "optB88-vdW": -1.02, "rev-vdW-DF2": -0.83, "RPBE": 0.08}, "agreement": "The slab's 3 methods with dispersion agree on the sign, and span 0.60 eV, or 42% of r²SCAN+rVV10's value. RPBE, without dispersion, has the opposite sign to r²SCAN+rVV10."}, "held_by": "2 bonds between its F and the face's Ru", "shortest_distances_Å": {"its F to the face's Ru": 2.12}, "its_most_stretched_bond": "Mo–F, by 11%", "states": {"the surface alone": {"bonded_neighbours_Å": {"Ru49": "O65 2.00, 9 Ru at 2.54 to 2.86", "Ru54": "9 Ru at 2.55 to 2.70"}, "bader_charges_e": {"Ru49": 0.24, "Ru54": -0.01}, "work_function_eV": 5.29, "d_band_centres_from_the_fermi_level_eV": {"Ru49": -1.88, "Ru54": -1.7}, "dipole_e_Å": -0.09}, "the free molecule": {"bonded_neighbours_Å": {"Mo69": "F74 1.83, F75 1.83, F71 1.83, F73 1.83, F72 1.83, F70 1.83", "F71": "Mo69 1.83", "F74": "Mo69 1.83"}, "bader_charges_e": {"Mo69": 3.25, "F71": -0.54, "F74": -0.54}, "homo_lumo_gap_eV": {"r²SCAN+rVV10": 4.87}}, "the bound molecule": {"bonded_neighbours_Å": {"Ru49": "O65 2.02, F74 2.25, 9 Ru at 2.55 to 2.90", "Ru54": "F71 2.12, 9 Ru at 2.57 to 2.73", "Mo69": "F72 1.83, F75 1.83, F70 1.84, F73 1.85, F74 2.00, F71 2.02", "F71": "Mo69 2.02, Ru54 2.12", "F74": "Mo69 2.00, Ru49 2.25"}, "bader_charges_e": {"Ru49": 0.4, "Ru54": 0.2, "Mo69": 2.92, "F71": -0.7, "F74": -0.69, "sum over the atoms from the gas": -0.77}, "moments_muB": {"cell": 0.96, "Ru49": 0.01, "Ru54": 0.0, "Mo69": 0.75, "F71": 0.02, "F74": 0.03}, "work_function_eV": 6.28, "dipole_e_Å": -0.65}}, "vibrations": {"method": "r²SCAN+rVV10, harmonic, with imaginary wavenumbers written as negative", "moving_atoms": "F6Mo", "zero_point_energy_less_the_reactants_eV": -0.02, "wavenumbers_per_cm": [714, 709, 684, 665, 446, 426, 295, 269, 266, 250, 235, 222, 183, 157, 119, 99, 92, 80, 46, 41, 25]}}, "reactions": [{"sort": "scission of its Mo–F bond", "equation": "MoF₆ → MoF₅* + F*", "reacting_bonds": {"where_the_path's_search_began": "with the molecule's Mo brought to a Ru atom bonded to one O and nine Ru, and its F to a Ru atom bonded to nine Ru", "bonds_to_break": ["Mo69–F70"], "pairs_that_the_search_drew_together": ["Mo69–Ru52", "F70–Ru64"]}, "outcome": "One saddle was found on the path. The product has a lower form, which a learned potential found and DFT relaxed, and the way to it wasn't calculated. The reaction energy is that form's.", "doubts": ["Some of these results are doubtful; see the notes after them."], "values": [{"quantity": "barrier, from the bound molecule to the highest saddle", "eV": {"optB88-vdW": 0.27, "rev-vdW-DF2": 0.21, "RPBE": 0.84}}, {"quantity": "energy of the highest saddle, from the reactants apart", "eV": {"optB88-vdW": -0.75, "rev-vdW-DF2": -0.62, "RPBE": 0.93}}, {"quantity": "reaction energy with all the products on the surface, from the reactants apart", "eV": {"r²SCAN+rVV10": -1.95, "optB88-vdW": -1.64, "rev-vdW-DF2": -1.47, "RPBE": -0.35}, "agreement": "The slab's 3 methods with dispersion agree on the sign, and span 0.48 eV, or 25% of r²SCAN+rVV10's value. RPBE, without dispersion, has the same sign as r²SCAN+rVV10."}], "states": [{"state": "the path's start", "is": "a minimum", "energy_eV": -1.28, "lengths_Å": {"Mo69–F70": 2.17, "Mo69–Ru52": 2.74, "F70–Ru64": 2.1}, "bonded_neighbours_Å": {"Ru52": "O66 2.01, 9 Ru at 2.55 to 2.85, Mo69 2.74", "Ru64": "F70 2.10, 9 Ru at 2.56 to 2.74", "Mo69": "F73 1.83, F71 1.84, F72 1.85, F75 2.09, F74 2.11, F70 2.17, O66 2.13, Ru52 2.74", "F70": "Ru64 2.10, Mo69 2.17"}, "bader_charges_e": {"Ru52": 0.21, "Ru64": 0.23, "Mo69": 2.73, "F70": -0.68, "sum over the atoms from the gas": -0.9}, "work_function_eV": 6.48, "dipole_e_Å": -0.76, "other_bonds_since_the_reactants": "Ru53–F75, Ru56–F74 and O66–Mo69 formed"}, {"state": "the saddle", "is": "a saddle", "lengths_Å": {"Mo69–F70": 2.6, "Mo69–Ru52": 2.69, "F70–Ru64": 2.0}, "imaginary_wavenumber_per_cm": 99, "bonded_neighbours_Å": {"Ru52": "O66 2.01, 9 Ru at 2.56 to 2.86, Mo69 2.69", "Ru64": "F70 2.00, 9 Ru at 2.55 to 2.74", "Mo69": "F73 1.81, F71 1.84, F72 1.85, F74 2.07, F75 2.09, O66 2.06, Ru52 2.69", "F70": "Ru64 2.00"}, "bader_charges_e": {"Ru52": 0.17, "Ru64": 0.29, "Mo69": 2.7, "F70": -0.66, "sum over the atoms from the gas": -0.91}, "work_function_eV": 6.39, "dipole_e_Å": -0.71, "other_bonds_since_the_reactants": "Ru53–F75, Ru56–F74 and O66–Mo69 formed"}, {"state": "the path's end", "is": "a minimum", "energy_eV": -1.53, "lengths_Å": {"Mo69–F70": 3.85, "Mo69–Ru52": 2.71, "F70–Ru64": 1.92}, "bonded_neighbours_Å": {"Ru52": "O66 2.03, 9 Ru at 2.58 to 2.83, Mo69 2.71", "Ru64": "F70 1.92, 9 Ru at 2.56 to 2.71", "Mo69": "F73 1.81, F72 1.85, F71 1.85, F74 2.02, F75 2.03, O66 2.07, Ru52 2.71, Ru56 3.23", "F70": "Ru64 1.92"}, "bader_charges_e": {"Ru52": 0.14, "Ru64": 0.35, "Mo69": 2.66, "F70": -0.61, "sum over the atoms from the gas": -0.93}, "work_function_eV": 6.42, "dipole_e_Å": -0.73, "other_bonds_since_the_reactants": "Ru53–F75, Ru56–Mo69, Ru56–F74 and O66–Mo69 formed"}, {"state": "the settled product", "bonded_neighbours_Å": {"Ru52": "F75 2.14, 9 Ru at 2.55 to 2.79", "Ru64": "F70 2.13, 9 Ru at 2.56 to 2.77", "Mo69": "O66 1.76, F73 1.83, F72 1.83, F71 1.86, F75 2.00, F74 2.02", "F70": "Ru64 2.13, Ru63 2.17"}, "bader_charges_e": {"Ru52": 0.22, "Ru64": 0.21, "Mo69": 2.96, "F70": -0.64}, "work_function_eV": 6.18, "dipole_e_Å": -0.6}], "vibrations_at_its_top": {"method": "r²SCAN+rVV10, harmonic, with imaginary wavenumbers written as negative", "moving_atoms": "F6MoO", "zero_point_energy_less_the_reactants_eV": -0.0, "wavenumbers_per_cm": [705, 680, 662, 509, 460, 452, 429, 417, 410, 371, 335, 301, 277, 259, 222, 204, 180, 151, 150, 110, 83, 71, 59, -94]}, "positions_Å": {"the saddle": "Ru52 -2.71 7.88 12.32; Ru53 -1.43 10.11 12.41; Ru56 -0.04 7.76 12.31; Ru64 -5.36 7.76 12.29; O66 -2.69 6.33 13.60; Mo69 -2.56 7.82 15.01; F70 -5.00 7.38 14.22; F71 -1.47 8.31 16.40; F72 -3.04 6.37 16.03; F73 -3.86 8.90 15.69; F74 -0.62 7.52 14.36; F75 -1.95 9.73 14.41", "the settled product": "Ru52 -2.70 7.85 12.30; Ru56 -0.01 7.78 12.29; Ru63 -4.11 5.45 12.32; Ru64 -5.36 7.74 12.29; O66 -1.39 5.64 14.34; Mo69 -1.35 6.85 15.62; F70 -4.95 6.54 14.00; F71 -1.27 8.53 16.43; F72 0.00 6.15 16.63; F73 -2.70 6.24 16.67; F74 0.01 7.74 14.42; F75 -2.63 7.83 14.44"}, "notes_on_the_results": {"doubts": ["The single point of the settled product has a force of 0.16 eV/Å, where the run that made its structure had 0.01."]}}], "rates": {"about": "Rates are by transition-state theory, from each named method's energies on r²SCAN+rVV10's structures, with a value for each temperature. The spread is the range of the methods' logarithms. rev-vdW-DF2 and optB88-vdW are close kin, so their agreement shows little. Gases are ideal, with their translation, rigid rotation, symmetry number and spin. Calculated vibrations are r²SCAN+rVV10's harmonic ones, of the whole molecule and of the surface's light atoms that it engages. A small imaginary one counts as real, and any under 50 cm⁻¹ is raised to that. Every site is taken to cover 0.2 nm², to match the calculated one, to ignore its neighbours and to trap each molecule that strikes it while it's empty. Desorption follows from that by detailed balance. “At once” marks a constant over kT/h, about 10¹³ s⁻¹, where this theory fails and no spread is given. A reaction's rate is how fast an unreacted site is converted for good, if that were its only reaction. A product can fall back until its by-product leaves, or until a further step uses it up, which is assumed to take a second. Only the time that a site spends unreacted is counted, so a rate can exceed that step's. The rate includes the wait for a molecule, so it can't exceed the collisions, and methods that all reach that limit may still differ on the barrier. Tunnelling, other conformers and a weakly bound molecule's free gliding are left out, so the spread isn't the whole error. These are single steps on an ideal face, and not rates of growth.", "celsius": [150, 250, 350, 450], "gas_pressure_Pa": 10, "log10_collisions_with_a_site_per_second": [4.2, 4.2, 4.2, 4.1], "the_whole_molecule": {"vibrations": "calculated", "entropy_of_adsorption_J_per_mol_K_at_250_C_and_1_bar": -146, "desorption": {"log10_prefactor_per_second_at_250_C": 15.6, "arrhenius_activation_energy_eV_at_250_C": {"r²SCAN+rVV10": 1.33, "rev-vdW-DF2": 0.74, "optB88-vdW": 0.93}, "log10_rate_constant_per_second": {"r²SCAN+rVV10": [-0.3, 2.8, 4.8, 6.3], "rev-vdW-DF2": [6.8, 8.5, 9.6, 10.4], "optB88-vdW": [4.5, 6.7, 8.1, 9.1], "spread": [7.1, 5.7, 4.8, 4.1]}}, "log10_share_of_sites_taken_if_it_did_not_react": {"r²SCAN+rVV10": [0.0, 0.0, -0.7, -2.1], "rev-vdW-DF2": [-2.6, -4.3, -5.5, -6.3], "optB88-vdW": [-0.5, -2.5, -3.9, -5.0], "spread": [2.6, 4.3, 4.8, 4.2]}}, "reactions": [{"equation": "MoF₆ → MoF₅* + F*", "note": "By r²SCAN+rVV10 at 350 °C its product mostly falls back, so its rate rests on the assumed further step, and would be higher if that is quicker.", "vibrations": "calculated", "over_its_transition_state_from_the_bound_molecule": {"log10_prefactor_per_second_at_250_C": 11.2, "arrhenius_activation_energy_eV_at_250_C": {"rev-vdW-DF2": 0.21, "optB88-vdW": 0.27}, "log10_rate_constant_per_second": {"rev-vdW-DF2": [8.7, 9.2, 9.6, 9.8], "optB88-vdW": [8.1, 8.7, 9.1]}}, "log10_reverse_rate_constant_per_second": {"rev-vdW-DF2": [1.7, 3.6, 5.8], "optB88-vdW": [1.2, 3.2, 4.6, 5.6]}, "log10_rate_of_first_reaching_its_product_per_site_per_second": {"r²SCAN+rVV10": [4.2, 4.2, 4.2, 4.1], "rev-vdW-DF2": [4.2, 4.1, 3.8, 3.4], "optB88-vdW": [4.2, 4.2, 4.1, 4.0], "spread": [0.0, 0.1, 0.4, 0.7]}, "log10_rate_per_site_per_second": {"r²SCAN+rVV10": [4.2, 4.0, 2.9, 1.0], "rev-vdW-DF2": [4.1, 1.3, -0.8, -2.3], "optB88-vdW": [4.2, 3.0, 0.6, -1.1], "spread": [0.1, 2.7, 3.7]}}]}, "run_times": ["placing of the adsorbate's starts, by geometry alone: 4 s on 4 vCPUs (AMD EPYC).", "relaxations with a learned potential, and not DFT, 2 runs (75 atoms): 2 to 33 s each on one shared H100.", "anneals by molecular dynamics, and relaxations with a learned potential, and not DFT, 2 runs (75 atoms): 24 to 39 s each on one shared H100.", "search for poses with the learned potential PET-MAD-S 1.6.0 and D3 (75 atoms): 1,319 s on 16 vCPUs (AMD EPYC).", "r²SCAN+rVV10 relaxation, with the learned potential PET-MAD choosing the steps, 13 runs (68 to 75 atoms): 127 to 1,571 s each on 16 vCPUs (AMD EPYC, Intel Xeon).", "r²SCAN+rVV10 single point, with a search for lower electronic states, 11 runs (68 to 75 atoms): 792 to 5,730 s each on 16 vCPUs (AMD EPYC, Intel Xeon).", "r²SCAN+rVV10 relaxation of a molecule in the DFT code, with the learned potential PET-MAD choosing the steps (7 atoms): 32 s on 8 vCPUs (AMD EPYC).", "r²SCAN+rVV10 single point of a molecule in the DFT code, with a search for lower electronic states (7 atoms): 32 s on 8 vCPUs (AMD EPYC).", "search for the step's paths with the learned potential PET-MAD and D3(BJ) (75 atoms): 2,109 s on 16 vCPUs (Intel Xeon).", "r²SCAN+rVV10 search for saddles and their ends in the DFT code, with the learned potential PET-MAD choosing the steps (75 atoms): 3,046 s on 32 vCPUs (Intel Xeon).", "rev-vdW-DF2 single point, with a search for lower electronic states, 3 runs (68 to 75 atoms): 352 to 1,307 s each on 16 vCPUs (AMD EPYC, Intel Xeon).", "optB88-vdW single point, with a search for lower electronic states, 3 runs (68 to 75 atoms): 406 to 669 s each on 16 vCPUs (AMD EPYC, Intel Xeon).", "RPBE single point, with a search for lower electronic states, 3 runs (68 to 75 atoms): 252 to 450 s each on 16 vCPUs (AMD EPYC).", "rev-vdW-DF2 single point of a molecule in the DFT code, with a search for lower electronic states (7 atoms): 16 s on 8 vCPUs (AMD EPYC).", "optB88-vdW single point of a molecule in the DFT code, with a search for lower electronic states (7 atoms): 19 s on 8 vCPUs (AMD EPYC).", "RPBE single point of a molecule in the DFT code, with a search for lower electronic states (7 atoms): 15 s on 8 vCPUs (AMD EPYC).", "rev-vdW-DF2 single points on 3 structures in the DFT code, with a search for lower electronic states (75 atoms): 1,924 s on 16 vCPUs (AMD EPYC).", "optB88-vdW single points on 3 structures in the DFT code, with a search for lower electronic states (75 atoms): 1,073 s on 16 vCPUs (AMD EPYC).", "RPBE single points on 3 structures in the DFT code, with a search for lower electronic states (75 atoms): 1,238 s on 16 vCPUs (AMD EPYC).", "r²SCAN+rVV10 force constants by finite differences in the DFT code, 5 runs (68 to 75 atoms): 300 to 4,700 s each on 16 vCPUs (AMD EPYC, Intel Xeon).", "r²SCAN+rVV10 force constants by finite differences in the DFT code (7 atoms): 161 s on 8 vCPUs (AMD EPYC).", "r²SCAN+rVV10 relaxation, with the learned potential PET-MAD choosing the steps, 2 runs (75 atoms): 1,049 to 1,145 s each on 32 vCPUs (AMD EPYC).", "r²SCAN+rVV10 single point, with a search for lower electronic states, 2 runs (75 atoms): 572 to 1,303 s each on 32 vCPUs (AMD EPYC).", "r²SCAN+rVV10 force constants by finite differences in the DFT code (75 atoms): 3,296 s on 32 vCPUs (AMD EPYC).", "rev-vdW-DF2 single point, with a search for lower electronic states (75 atoms): 261 s on 32 vCPUs (AMD EPYC).", "optB88-vdW single point, with a search for lower electronic states (75 atoms): 288 s on 32 vCPUs (AMD EPYC).", "RPBE single point, with a search for lower electronic states (75 atoms): 279 s on 32 vCPUs (AMD EPYC)."]}